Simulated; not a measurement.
{"formula": "Cs6Mn3Cl14", "space_group": "P3", "property": "Bader charges", "method": {"name": "r²SCAN+U+rVV10 (U = 1.7 eV on Mn), with Bader's analysis of the density", "program": "our DFT code", "known_error": "In our tests on over 100 crystals, our DFT code's and VASP's mean charges of an element differed by 0.01 e in the median, and by about 0.3 e at most, in perchlorates, where our DFT code's match a calculation with all the electrons."}, "notes": ["Sites are numbered by element in the order of the structure's list, and are given only where an element's atoms differ by 0.05 e or more.", "A Bader charge is not an oxidation state: in a salt it's usually smaller, and in an alloy it also counts how the atoms share the space.", "Our own script averages the atoms' charges, and gives any maximum of the density on a bond between two like atoms of a non-metal or metalloid to those atoms.", "The remaining notes are on the crystal's structure and ground state.", "In our tests on five chlorides and bromides, the gap in r²SCAN with a U was up to 1.5 eV too narrow.", "r²SCAN+U+rVV10 can choose the wrong magnetic order, or give one to a crystal that really has none."], "caution": "The crystal's structure or ground state is in some doubt; see the notes after the results.", "values": {"mean_charges_e": {"Cs": 0.88, "Mn": 1.49, "Cl": -0.69}, "charges_of_unlike_sites_e": {"Mn1": 1.39, "Mn2": 1.39, "Mn3": 1.68, "Cl1": -0.78, "Cl2": -0.78, "Cl3": -0.78, "Cl4": -0.78, "Cl5": -0.58, "Cl6": -0.58}, "mean_basin_volumes_Å3": {"Cs": 38.2, "Mn": 12.0, "Cl": 34.7}}, "structure": {"cell": {"a": 12.214, "c": 6.226}, "sites": [["Cs", "3d", 0.0421, 0.4642, 0], ["Cs", "3d", 0.2904, 0.2086, 0.474], ["Mn", "1a", 0, 0, 0.0313], ["Mn", "1b", "1/3", "2/3", 0.5552], ["Mn", "1c", "2/3", "1/3", 0.7348], ["Cl", "1a", 0, 0, 0.6533], ["Cl", "1b", "1/3", "2/3", 0.1764], ["Cl", "3d", 0.0586, 0.2065, 0.1479], ["Cl", "3d", 0.1896, 0.7316, 0.6678], ["Cl", "3d", 0.4908, 0.2728, 0.9465], ["Cl", "3d", 0.5497, 0.1577, 0.5233]], "relaxed_in": "r²SCAN+U+rVV10 (U = 1.7 eV on Mn)", "starting_structure": "a calculated one from the Alexandria database"}, "ground_state": {"method": "r²SCAN+U+rVV10", "program": "our DFT code", "energy_above_hull_meV_per_atom": 73, "magnetic_order": "ferromagnetic", "kind_of_order_is_decided_in_this_method": false}, "notes_on_the_results": {"notes": ["The basins leave out 7% of the cell, where the density is under 0.001 electrons per bohr³.", "The remaining notes are on the crystal's structure and ground state.", "The crystal's relaxation moved far from the starting structure.", "The magnetic order is undecided, since the lowest states are too close to rank with confidence."]}, "run_times": {"this_property": ["Our DFT code, r²SCAN+U+rVV10 single point with Bader charges (23 atoms, 54 k-points, spin-polarised): 2.2 min on 16 vCPUs (Intel Xeon)."]}}